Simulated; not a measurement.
{"formula": "AuGe2S2", "space_group": "C2/m", "property": "phonon spectrum", "method": {"name": "harmonic phonons by finite displacements in r²SCAN+rVV10", "program": "Our DFT code for the forces and phonopy 4.13 for the interpolation, with our own scripts for the force constants and sums", "known_error": "In our tests of r²SCAN, 11 of 136 crystals with a measured structure had an imaginary mode, and in 7 crystals whose lowest mode was at 20i to 73i cm⁻¹, VASP's lay within 9 cm⁻¹ of it."}, "notes": ["The electrons are smeared by 0.15 eV, which weakens any anomaly that comes from the Fermi surface.", "The zone's boundary is listed only where a wave doubles the cell.", "The k-points can move a metal's low modes far: in our tests a denser mesh raised one by half in one metal, and made a large imaginary one real in another.", "A negative frequency is an imaginary one.", "Wavevectors q are in the reciprocal axes of the conventional cell.", "The values leave out spin–orbit coupling."], "caution": "Some of these results are doubtful; see the notes after them.", "values": {"has_imaginary_modes": null, "highest_frequency_cm-1": 411, "optical_frequencies_at_gamma_cm-1": [36, 55, 59, 69, 71, 75, 86, 94, 105, 109, 124, 128, 136, 157, 176, 186, 197, 251, 251, 271, 284, 330, 340, 345, 347, 401, 411], "frequencies_at_zone_boundary_cm-1": {"q = (1, 0, 0)": [8, 19, 27, 38, 47, 59, 63, 70, 83, 86, 96, 107, 107, 119, 132, 134, 154, 178, 187, 197, 251, 251, 272, 282, 331, 339, 345, 347, 402, 411], "q = (0, 0, 1/2)": [28, 36, 44, 48, 63, 63, 70, 78, 89, 91, 95, 98, 114, 129, 135, 135, 171, 172, 181, 194, 251, 252, 261, 277, 331, 337, 345, 346, 405, 408], "q = (1, 0, 1/2)": [29, 32, 43, 53, 64, 66, 70, 78, 85, 91, 96, 98, 121, 121, 132, 138, 172, 174, 178, 195, 251, 252, 260, 276, 331, 337, 345, 345, 407, 407], "q = (1/2, 1/2, 1/2)": [39, 39, 68, 69, 95, 95, 105, 107, 108, 114, 125, 136, 143, 145, 161, 166, 176, 176, 196, 197, 263, 264, 300, 300, 306, 306, 368, 369, 375, 376], "q = (1/2, 1/2, 0)": [50, 51, 68, 69, 82, 82, 104, 105, 116, 124, 125, 136, 138, 141, 161, 166, 183, 184, 191, 192, 270, 271, 297, 298, 302, 303, 364, 371, 376, 378]}, "dispersion_cm-1": {"(ζ, 0, 0)": {"ζ = 0": [0, 0, 0, 36, 55, 59, 69, 71, 75, 86, 94, 105, 109, 124, 128, 136, 157, 176, 186, 197, 251, 251, 271, 284, 330, 340, 345, 347, 401, 411], "ζ = 1/2*": [5, 13, 17, 37, 52, 59, 66, 69, 82, 84, 94, 106, 108, 121, 130, 135, 155, 177, 186, 197, 251, 251, 271, 283, 331, 340, 345, 347, 401, 411], "ζ = 1": [8, 19, 27, 38, 47, 59, 63, 70, 83, 86, 96, 107, 107, 119, 132, 134, 154, 178, 187, 197, 251, 251, 272, 282, 331, 339, 345, 347, 402, 411]}, "(0, ζ, 0)": {"ζ = 0": [0, 0, 0, 36, 55, 59, 69, 71, 75, 86, 94, 105, 109, 124, 128, 136, 157, 176, 186, 197, 251, 251, 271, 284, 330, 340, 345, 347, 401, 411], "ζ = 1/12*": [-12, 12, 20, 55, 57, 67, 69, 72, 76, 94, 96, 109, 114, 124, 130, 134, 156, 175, 185, 196, 255, 255, 271, 284, 328, 337, 347, 350, 398, 408], "ζ = 1/2*": [51, 51, 68, 69, 81, 82, 104, 105, 116, 124, 124, 136, 139, 141, 161, 166, 183, 184, 191, 192, 270, 271, 297, 298, 302, 303, 364, 371, 376, 378], "ζ = 1": [8, 19, 27, 38, 47, 59, 63, 70, 83, 86, 96, 107, 107, 119, 132, 134, 154, 178, 187, 197, 251, 251, 272, 282, 331, 339, 345, 347, 402, 411]}, "(0, 0, ζ)": {"ζ = 0": [0, 0, 0, 36, 55, 59, 69, 71, 75, 86, 94, 105, 109, 124, 128, 136, 157, 176, 186, 197, 251, 251, 271, 284, 330, 340, 345, 347, 401, 411], "ζ = 1/4*": [17, 25, 36, 43, 59, 64, 68, 72, 82, 88, 97, 104, 108, 125, 132, 137, 161, 179, 183, 195, 250, 252, 266, 281, 331, 339, 345, 346, 403, 410], "ζ = 1/2": [28, 36, 44, 48, 63, 63, 70, 78, 89, 91, 95, 98, 114, 129, 135, 135, 171, 172, 181, 194, 251, 252, 261, 277, 331, 337, 345, 346, 405, 408]}}, "density_of_states": {"bin_width_cm-1": 25, "percent_of_modes": [2, 6, 11, 10, 11, 10, 6, 11, 0, 0, 8, 6, 5, 3, 7, 4, 2], "percent_imaginary": 0.1}, "mean_frequency_cm-1": null, "zero_point_energy_meV_per_atom": null, "vibrational_entropy_J_per_K_mol_atoms": null, "isochoric_heat_capacity_J_per_K_mol_atoms": null}, "structure": {"cell": {"a": 21.173, "b": 3.397, "c": 5.98, "beta": 102.07}, "sites": [["Au", "4i", 0.2251, 0, 0.3044], ["Ge", "4i", 0.1172, 0, 0.4096], ["Ge", "4i", 0.3133, 0, 0.0701], ["S", "4i", 0.1097, 0, 0.7981], ["S", "4i", 0.4491, 0, 0.7237]], "relaxed_in": "r²SCAN+rVV10", "starting_structure": "a calculated one from the Alexandria database"}, "ground_state": {"method": "r²SCAN+rVV10", "program": "our DFT code", "energy_above_hull_meV_per_atom": 54, "magnetic_order": "none"}, "notes_on_the_results": {"notes": ["The force constants are from frozen waves at 6 distinct wavevectors, on a superlattice that is at least 6 Å across. The softest waves were calculated again with more k-points. One more wave was calculated, where the interpolation was imaginary.", "It isn't settled whether any mode is imaginary. The lowest calculated mode is 7i cm⁻¹ at q = (1/8, 1/8, 0). That mode's stiffness is within the calculation's noise of zero. It has 53% of its kinetic energy on Au, 35% on Ge and 12% on S, and moves the atoms mostly along c.", "The sums over the modes don't count as values, since they need every mode to be real, which is in doubt. With every imaginary mode, which is 0.1% of all, taken as a real one of the same size, the sums over the zone give a mean frequency of 182 cm⁻¹, a zero-point energy of 33.8 meV per atom, and at 298 K an entropy of 34.9 and a heat capacity of 23.0 J/(K·mol of atoms). The lowest gap in the spectrum runs from 197 to 250 cm⁻¹.", "The dispersion's lines are in the reciprocal axes of the conventional cell, and run from Γ up to the wave that doubles the primitive cell. A point with * is interpolated, which is least sure for the lowest branches, and can make a real mode imaginary. On a superlattice under 10 Å across, a low mode with * can be off by half or more, as one was in our test of HfVGe. A mode with * that lies below the lowest calculated one may be the interpolation's own error. Here the interpolation may well make the lowest modes too soft."]}, "run_times": {"this_property": ["Our DFT code, r²SCAN+rVV10 single point, 110 runs: from 15 s (10 atoms, 336 k-points) to 4.8 min (80 atoms, 48 k-points) on 16 vCPUs (AMD EPYC), summing to 2.1 h.", "phonopy, phonon spectrum and thermal properties from given force constants (10 atoms): 2 s on 4 vCPUs (Intel Xeon).", "phonopy, phonon density of states from given force constants (10 atoms): 1 s on 4 vCPUs (Intel Xeon).", "phonopy, phonon dispersion from given force constants (10 atoms): 1 s on 4 vCPUs (Intel Xeon).", "Together these used 33 vCPU-hours."]}}